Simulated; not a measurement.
{"formula": "Nb2RhIr5", "space_group": "Pbam", "property": "Mössbauer parameters", "of": {"nucleus": "193Ir"}, "method": {"name": "r²SCAN", "program": "dft", "known_error": "These runs use's own PAW data, which differ from the ground state's."}, "notes": ["Spin–orbit coupling is left out, which can move the gradients at and beside Ir. In our tests it moved some heavy elements' by next to nothing, and Bi's in Bi₂Se₃ by over half.", "Where the asymmetry is near 1, the signs and Vzz's axis say little."], "caution": "Some of these results are doubtful; see the notes after them.", "structure": {"cell": {"a": 5.502, "b": 11.01, "c": 3.899}, "sites": [["Nb", "4g", 0.2499, 0.1247, 0], ["Rh", "2b", 0, 0, 0.5], ["Ir", "2d", 0, 0.5, 0.5], ["Ir", "4g", 0.2502, 0.3748, 0], ["Ir", "4h", 0.0007, 0.749, 0.5]], "relaxed_in": "r²SCAN", "starting_structure": "a calculated one from the Alexandria database"}, "values": {"sites": {"Ir1": {"isomer_shift_mm_per_s": 0.68, "quadrupole_splitting_mm_per_s": -0.53, "Vzz_1e21_V_per_m2": -3.12, "asymmetry": 0.8, "Vzz_axis": "at 32° to its shortest bond (to Ir)"}, "Ir2": {"isomer_shift_mm_per_s": 0.68, "quadrupole_splitting_mm_per_s": -0.48, "Vzz_1e21_V_per_m2": -2.76, "asymmetry": 0.86, "Vzz_axis": "along c"}, "Ir3": {"isomer_shift_mm_per_s": 0.63, "quadrupole_splitting_mm_per_s": -0.35, "Vzz_1e21_V_per_m2": -2.22, "asymmetry": 0.45, "Vzz_axis": "at 54° to its shortest bond (to Ir)"}}, "mean_isomer_shift_mm_per_s": 0.66}, "ground_state": {"method": "r²SCAN", "program": "dft", "energy_above_hull_meV_per_atom": 6, "magnetic_order": "none"}, "notes_on_the_results": {"notes": ["The parameters are for atoms at rest. Velocities are for the γ ray of 73 keV. The splitting has the sign of eQVzz, for the ground level's tabulated quadrupole moment Q of +751 mb (Stone, IAEA, INDC(NDS)-0833, 2021). A site's number counts its element's sites in the structure's order.", "At Ir1, a coarser mesh of k-points changes the quadrupole splitting by 0.06 mm/s.", "At Ir2, a coarser mesh of k-points changes the quadrupole splitting by 0.03 mm/s.", "At Ir3, a coarser mesh of k-points changes the quadrupole splitting by 0.05 mm/s.", "By Löwdin's projections in the DFT code, Ir1's d orbitals hold 7.89 electrons, and dxy + dx²−y² − (dxz + dyz)/2 − dz² is +0.03, with z along the axis of Vzz; Ir2's d orbitals hold 7.89 electrons, and dxy + dx²−y² − (dxz + dyz)/2 − dz² is +0.02, with z along the axis of Vzz; Ir3's d orbitals hold 7.88 electrons, and dxy + dx²−y² − (dxz + dyz)/2 − dz² is +0.03, with z along the axis of Vzz. These counts move charge from anions to cations, so they compare only between sites with like neighbours, and to about 0.03 electron. A positive imbalance makes Vzz more positive, but uneven p orbitals, which aren't counted, often outweigh it.", "The isomer shift is against Ir metal, from the density at the nucleus by a straight line that is fitted to the measured shifts of 7 sites. So few sites make the known error itself unsure, and five of them are complex ions, which we calculated in salts of our own choice."]}, "run_times": {"this_property": ["r²SCAN single point with electric field gradients (16 atoms, 800 k-points): 1.9 min on 4 vCPUs (Intel Xeon).", "r²SCAN single point with electric field gradients on a coarser k-mesh as a check (16 atoms, 378 k-points): 50 s on 4 vCPUs (Intel Xeon).", "r²SCAN single point (16 atoms, 378 k-points): 30 s on 16 vCPUs (Intel Xeon).", "Together these used 19 vCPU-minutes."]}}